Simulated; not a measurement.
{"formula": "LiPuF4", "space_group": "I4_1/a", "property": "electric field gradients and quadrupole couplings", "method": {"name": "r²SCAN+U (U = 1 eV on Pu)", "program": "dft", "known_error": "In our tests on 74 crystals, none a known magnet or with a U, 83 quadrupole couplings lay typically 10% from the measured ones, but small ones can be far off, and in four salts with nearly degenerate d orbitals Fe's Mössbauer splittings were mostly 1.6 to 3 times too large."}, "notes": ["The gradients are for atoms at rest. Vzz is the tensor's principal value of largest size. A coupling is the size of eQVzz/h, for the isotope's tabulated quadrupole moment Q (Stone, IAEA, INDC(NDS)-0833, 2021).", "Spin–orbit coupling is left out, which can move the gradients at and beside Pu. In our tests it moved some heavy elements' by next to nothing, and Bi's in Bi₂Se₃ by over half.", "The remaining notes are on the crystal's structure and ground state.", "With spin–orbit coupling a gap in r²SCAN+U is usually too narrow, so it needn't be nearer the real one than the gap without.", "r²SCAN+U can choose the wrong magnetic order, or give one to a crystal that really has none."], "caution": "The crystal's structure or ground state is in some doubt; see the notes after the results.", "values": {"sites": {"Li": {"Vzz_1e21_V_per_m2": 0.067, "asymmetry": 0.48, "Vzz_axis": "along c", "isotope": "7Li", "quadrupole_coupling_size_MHz": 0.065, "highest_NQR_line_MHz": 0.034}, "Pu": {"Vzz_1e21_V_per_m2": null}, "F": {"Vzz_1e21_V_per_m2": -3.2, "asymmetry": 0.24}}}, "structure": {"origin_choice": 2, "cell": {"a": 5.276, "c": 11.407}, "sites": [["Li", "4a", 0, 0.25, 0.125], ["Pu", "4b", 0, 0.25, 0.625], ["F", "16f", 0.1595, 0.0191, 0.7919]], "relaxed_in": "r²SCAN+U (U = 1 eV on Pu)", "starting_structure": "a calculated one from the Alexandria database"}, "ground_state": {"method": "r²SCAN+U", "program": "dft", "energy_above_hull_meV_per_atom": 47, "magnetic_order": "antiferromagnetic"}, "notes_on_the_results": {"notes": ["In 10²¹ V/m², Vzz comes out as −19.2 (asymmetry 0.68) at Pu. That isn't given as a value, since the f shell may be partly filled, and this calculation can't be relied on for which of its orbitals are filled.", "The gradients are those of the magnetic state, whose order, uneven filling of the orbitals or slight distortion can give a site a gradient or an asymmetry that the structure's symmetry forbids. Where it makes a site's atoms differ, the largest is given. Vzz runs from −3.20 to −2.91 at F. An NQR line leaves out the hyperfine field of that order, which would split it.", "The remaining notes are on the crystal's structure and ground state.", "The ground state's moments on plutonium are the spins alone, without the orbital moments that spin–orbit coupling brings. The real moments on plutonium, and their order, may be quite different, or they may vanish.", "An order of the f orbitals strains the crystal by up to 0.7% and shifts atoms by up to 0.05 Å, which is averaged out in the structure that is given.", "The electrons with a U may settle in several states, and this is the lowest that a search found in this cell."]}, "run_times": {"this_property": ["r²SCAN+U single point with electric field gradients (12 atoms, 294 k-points, spin-polarised): 95 s on 16 vCPUs (Intel Xeon)."]}}